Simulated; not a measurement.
{"formula": "Zr4Mo2In3C3", "space_group": "C2/c", "property": "relaxed structure and formation energy", "method": {"name": "r²SCAN", "program": "dft", "known_error": "On alloys and other crystals with few anions or none in our tests, it missed measured formation enthalpies by 0.05 eV per atom and volumes by 1.5% on average. Its competing phases and elements may have used any of our builds. Put on one zero, their energies agreed within 0.13 meV per atom in nine of ten, but about one magnetic run in fifty ended in another state."}, "notes": ["A learned potential took the relaxation's first steps, and DFT finished it. No distortion of lower symmetry was looked for, except any that an order of spins or orbitals brings, so the crystal may be unstable against one.", "The hull is built from a list of measured and predicted phases of these elements, in the same method. Most of those were relaxed by a learned potential and then loosely by DFT, which in a few left the potential's cell as it was.", "In our tests the cohesive energies of 22 transition metals missed by 0.4 eV per atom on average, and a compound carries its elements' errors in proportion.", "The states at the Fermi level are averaged over about 0.1 eV.", "A label such as Zr1 counts that element's sites, in the structure's order.", "The formation energy is relative to ω-Zr (lower in r²SCAN than its usual form), bcc Mo, tetragonal In and graphite.", "Our list of phases has no other structure of this formula, so none was compared."], "structure": {"cell": {"a": 9.754, "b": 5.648, "c": 14.958, "beta": 102.65}, "sites": [["Zr", "8f", 0.1123, 0.0797, 0.0881], ["Zr", "8f", 0.2189, 0.0866, 0.4119], ["Mo", "8f", 0.0626, 0.4127, 0.9256], ["In", "4e", 0, 0.889, 0.25], ["In", "8f", 0.1534, 0.4307, 0.2487], ["C", "4c", 0.25, 0.25, 0], ["C", "8f", 0.0809, 0.2569, 0.5]], "relaxed_in": "r²SCAN", "before_relaxation": {"source": "a calculated one from the Open Quantum Materials Database", "space_group": "C2/c", "cell": {"a": 9.782, "b": 5.671, "c": 15.033, "beta": 102.67}, "sites": [["Zr", "8f", 0.1126, 0.0789, 0.088], ["Zr", "8f", 0.2186, 0.0861, 0.412], ["Mo", "8f", 0.0622, 0.4133, 0.9256], ["In", "4e", 0, 0.8878, 0.25], ["In", "8f", 0.1542, 0.4272, 0.2485], ["C", "4c", 0.25, 0.25, 0], ["C", "8f", 0.0807, 0.2575, 0.5]]}}, "values": {"formation_energy_eV_per_atom": -0.596, "energy_above_hull_meV_per_atom": 42, "cohesive_energy_eV_per_atom": 5.93, "band_gap_eV": 0.0, "states_at_fermi_level_per_eV_per_atom": 0.35, "unenhanced_sommerfeld_coefficient_mJ_per_K2_per_mol_of_atoms": 0.82, "density_g_per_cm3": 7.74, "volume_Å3_per_atom": 16.75, "magnetic_order": "none", "dimensions_of_bonding": 3, "is_polar": false, "nearest_neighbours_Å": {"Mo–C": 2.13, "Zr–C": 2.28, "In–In": 2.99}, "neighbours": {"Zr1 and Zr2": "3 C at 2.28 to 2.29 Å, 4 Mo at 3.02 to 3.32 Å, 3 In at 3.06 to 3.08 Å and 5 Zr at 3.16 to 3.30 Å", "Mo": "3 C (1 at 2.13 and 2 at 2.16 Å), 1 Mo at 2.93 Å, 8 Zr at 3.02 to 3.32 Å and 3 In (1 at 3.08 and 2 at 3.10 Å)", "In1 and In2": "6 In (2 at 2.99 to 3.00 and 4 at 3.38 to 3.41 Å), 4 Zr at 3.06 to 3.08 Å and 2 Mo at 3.08 to 3.10 Å [anticuboctahedron]", "C1": "2 Mo at 2.13 Å and 4 Zr at 2.29 Å [CMo₂Zr₄ octahedron, angles 86 to 94°]", "C2": "2 Mo at 2.16 Å and 4 Zr (2 at 2.28 and 2 at 2.29 Å) [CMo₂Zr₄ octahedron, angles 86 to 97°]"}, "lowest_mixture_of_other_formulas": [{"formula": "Zr4InC3", "space_group": "P6_3/mmc", "share_of_atoms": 0.667, "formation_energy_eV_per_atom": -0.938, "structure_is_from": "OQMD"}, {"formula": "MoIn4", "space_group": "Im-3m", "share_of_atoms": 0.208, "formation_energy_eV_per_atom": -0.06, "structure_is_from": "Alexandria"}, {"formula": "Mo", "share_of_atoms": 0.125}], "energy_above_that_mixture_meV_per_atom": 42}, "notes_on_the_results": {"notes": ["Through its 3 C, each Zr shares edges with 2 Zr and 1 Mo, and corners with 5 Zr (Zr–C–Zr 90 to 180°) and 4 Mo. Through its 3 C, Mo shares edges with 2 Zr and 1 Mo, and corners with 8 Zr and 1 Mo (Mo–C–Mo 180°). That count leaves out In.", "No lower state came from starting with parallel or opposed spins."]}, "run_times": {"relaxation_and_ground_state": ["The learned potential PET-MAD, first guess at the structure, which DFT may not use (24 atoms): 11 s on 4 vCPUs (AMD EPYC).", "r²SCAN single point (24 atoms, 24 k-points, spin-polarised): 26 s on 4 vCPUs (Intel Xeon).", "r²SCAN single point, 12 runs: from 11 s (24 atoms, 96 k-points, light settings) to 47 s (24 atoms, 100 k-points, spin-polarised, light settings) on 16 vCPUs, summing to 6.1 min.", "r²SCAN relaxation (24 atoms, 98 k-points, 7 steps): 38 s on 16 vCPUs (Intel Xeon).", "r²SCAN single point with band energies (24 atoms, 120 k-points, bands at 164 k-points): 55 s on 16 vCPUs (Intel Xeon).", "Together these used 2.1 vCPU-hours."]}}